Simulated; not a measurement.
{"formula": "HfNiPtZn", "space_group": "I-4m2", "property": "Bader charges", "method": {"name": "r²SCAN, with Bader's analysis of the density", "program": "our DFT code", "known_error": "In our tests on over 100 crystals, our DFT code's and VASP's mean charges of an element differed by 0.01 e in the median, and by about 0.3 e at most, in perchlorates, where our DFT code's match a calculation with all the electrons."}, "notes": ["A Bader charge is not an oxidation state: in a salt it's usually smaller, and in an alloy it also counts how the atoms share the space.", "Our own script averages the atoms' charges, and gives any maximum of the density on a bond between two like atoms of a non-metal or metalloid to those atoms.", "Electrons between the atoms, as in an electride, count as an atom's unless the density has a maximum there.", "The values leave out spin–orbit coupling."], "structure": {"cell": {"a": 3.983, "c": 7.48}, "sites": [["Hf", "2a", 0, 0, 0], ["Ni", "2c", 0, 0.5, 0.25], ["Pt", "2d", 0, 0.5, 0.75], ["Zn", "2b", 0, 0, 0.5]], "relaxed_in": "r²SCAN", "starting_structure": "a calculated one from the Alexandria database"}, "values": {"mean_charges_e": {"Hf": 1.72, "Ni": -0.37, "Pt": -1.48, "Zn": 0.13}, "mean_basin_volumes_Å3": {"Hf": 12.4, "Ni": 13.5, "Pt": 21.1, "Zn": 12.4}}, "ground_state": {"method": "r²SCAN", "program": "our DFT code", "energy_above_hull_meV_per_atom": 52, "magnetic_order": "none"}, "run_times": {"this_property": ["Our DFT code, r²SCAN single point with Bader charges (4 atoms, 3,456 k-points): 44 s on 4 vCPUs (AMD EPYC)."]}}